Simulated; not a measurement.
{"formula": "Rb3Ba2UTe6", "space_group": "C2/m", "property": "Bader charges", "method": {"name": "r²SCAN+rVV10, with Bader's analysis of the density", "program": "our DFT code", "known_error": "In our tests on over 100 crystals, our DFT code's and VASP's mean charges of an element differed by 0.01 e in the median, and by about 0.3 e at most, in perchlorates, where our DFT code's match a calculation with all the electrons."}, "notes": ["A Bader charge is not an oxidation state: in a salt it's usually smaller, and in an alloy it also counts how the atoms share the space.", "Our own script averages the atoms' charges, and gives any maximum of the density on a bond between two like atoms of a non-metal or metalloid to those atoms.", "The values leave out spin–orbit coupling.", "The remaining notes are on the crystal's structure and ground state.", "A partly filled 5f shell has several states in r²SCAN, and a calculation can end in one that is up to 0.1 eV per atom above the lowest, with another gap and another ranking of the magnetic orders.", "The ground state's moments on uranium are the spins alone, without the orbital moments that spin–orbit coupling brings. The real moments on uranium, and their order, may be quite different, or they may vanish.", "With moments on an open 5f shell, the gap in r²SCAN+rVV10 was typically one to two thirds of HSE06's in our tests, both without spin–orbit coupling, which may narrow them.", "r²SCAN+rVV10 can choose the wrong magnetic order, or give one to a crystal that really has none."], "values": {"mean_charges_e": {"Rb": 0.78, "Ba": 1.4, "U": 1.82, "Te": -1.16}, "mean_basin_volumes_Å3": {"Rb": 31.2, "Ba": 29.7, "U": 22.4, "Te": 55.4}}, "structure": {"cell": {"a": 8.421, "b": 14.537, "c": 8.778, "beta": 108.76}, "sites": [["Rb", "2a", 0, 0, 0], ["Rb", "4g", 0, 0.3233, 0], ["Ba", "4h", 0, 0.1653, 0.5], ["U", "2d", 0, 0.5, 0.5], ["Te", "4i", 0.2807, 0, 0.7137], ["Te", "8j", 0.2174, 0.3524, 0.7107]], "relaxed_in": "r²SCAN+rVV10", "starting_structure": "a calculated one from the Alexandria database"}, "ground_state": {"method": "r²SCAN+rVV10", "program": "our DFT code", "energy_above_hull_meV_per_atom": 5, "magnetic_order": "antiferromagnetic"}, "run_times": {"this_property": ["Our DFT code, r²SCAN+rVV10 single point with Bader charges (24 atoms, 48 k-points, spin-polarised): 2.2 min on 16 vCPUs (Intel Xeon)."]}}